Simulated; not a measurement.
{"material": "PdSb", "space_group": "P6_3/mmc (194)", "method": "Plane-wave PAW DFT in our DFT code, on a perfect, fully ordered crystal, which may really be disordered, or stable only at another pressure or temperature. The main method, r²SCAN, relaxed it at 0 K within its space group, and searched its primitive cell for a lower electronic or magnetic state. Its Fermi surface is in r²SCAN, PBEsol, LAK (the meta-GGA of Lebeda, Aschebrock and Kümmel), HSE06 and r²SCAN with spin–orbit coupling, all from that structure and any moments, with no further search. Spin–orbit coupling is left out unless it's named. The interpolated bands were cut into sheets at a row of energies, for a thermal mean at 295 K, and Chambers's formula was summed over the electrons' semiclassical orbits on them, without magnetic breakdown. Except in any section on phonons, the scattering isn't calculated. Every state is assumed to have either the same mean free path λ or the same relaxation time, whose size then cancels from the weak-field Hall coefficient. In r²SCAN with spin–orbit coupling the sheets are the program's coarser ones, since the run with the usual ones failed. The Hall tensors for assumed scattering in r²SCAN with spin–orbit coupling, at 295 K, and any bands' parts of them, come instead from further runs, in which our own code summed the weak-field limit of Chambers's formula over the sheets' triangles, with no orbits. Those sheets were cut at the usual accuracy, though in r²SCAN with spin–orbit coupling without the program's optional refinement.", "definitions": "The Hall tensor R is that of E = (R B) × J, and is negative for electrons. Its mean is a third of its trace. The Hall density is 1/|eR|, from that mean, and counts the carriers only for a single round pocket. ρλ is the resistivity times an equal path, and its mean is that of the mean conductivity. The Hall mobility is the size of the mean R over the mean resistivity, so in an anisotropic metal it mixes directions. It's left out where the anisotropy is extreme, or puts it above the mobility for every choice of axes. The ballistic conductance is per area of the named plane. x lies along a, y in the plane of a and b, and z at right angles to both.", "tests": "Our tests, as shares of a Hall tensor's largest component (or of 0.5e-10 m³/C, if that is more), for assumed scattering: in the main method, finer meshes and sheets moved about 4,000 metals' tensors at 0 K by a median 0.3%, about one in 100 by over 10%, and the worst by 56%. Our own sum over the triangles stands in for the orbits where the usual sheets failed, where ρλ differs over tenfold between directions, or where the tensors at 0 and 295 K lie very far apart. In PBEsol, VASP with BoltzTraP2 repeated 131 cells of up to 8 atoms within a median 2.5% for equal paths and 5% for equal times, though a tenth were over about 20% off, and the worst 73%. The finer settings moved the mean transverse magnetoresistance at 100 T nm by a median 0.3% of itself and up to 20%, where it's over 0.001%. HSE06's k-mesh is twice as coarse as the others', and neither it nor the phonons' meshes were tested.", "lab_check": "Our Hall coefficients missed their lab check, which was fixed beforehand for equal paths. In 15 nonmagnetic compounds at room temperature, two of them silicides and none an aluminide, the main method's differed from the measured ones by a median 59%, with one sign wrong, and 5 of 14 elements' signs were wrong too. For equal times the compounds' differed by 57%, with no sign wrong. With the phonons' own scattering they differed by 39%, with no sign wrong, in the 14 that gave a value. Most of the measurements are of films or were read off figures, and three doubtful ones were left out. Other studies of three of our worst misses, which we looked for only afterwards, differ from those used by up to tenfold and lie nearer to ours, so these figures may overstate our errors up to twofold.", "series": ["The Pd–Sb system: Hall coefficients", "Crystals in P6_3/mmc with 2 Sb and 2 X in the primitive cell: Hall coefficients", "Crystals in P6_3/mmc with 2 Pd and 2 X in the primitive cell: Hall coefficients"], "doubts": ["Some of these results are doubtful; see the notes after them."], "with_the_phonons'_scattering": {"method": "The linearised Boltzmann equation was solved at 295 K, at each functional's own 0 K lattice and without spin–orbit coupling, with harmonic phonons and their couplings from density-functional perturbation theory. It leaves out thermal expansion, anharmonicity, defects and all other scattering. The mean free path is ρλ over the resistivity, averaged over three axes.", "by_method": {"r²SCAN": {"Hall_coefficient_1e-10_m3_C": {"field along a": -0.918, "field along c": -1.82, "mean": -1.22}, "resistivity_uohm_cm": {"along a": 14.0, "along c": 15.7, "mean": 14.5}, "mean_free_path_nm": 7.07, "Hall_mobility_cm2_V_s": 8.4, "cell_lengths_A": [4.109, 4.109, 5.643]}, "PBEsol": {"Hall_coefficient_1e-10_m3_C": {"field along a": -0.892, "field along c": -1.69, "mean": -1.16}, "resistivity_uohm_cm": {"along a": 13.6, "along c": 15.6, "mean": 14.2}, "mean_free_path_nm": 7.09, "Hall_mobility_cm2_V_s": 8.1, "cell_lengths_A": [4.088, 4.088, 5.575]}, "RPBE": {"Hall_coefficient_1e-10_m3_C": {"field along a": -1.25, "field along c": -1.89, "mean": -1.46}, "resistivity_uohm_cm": {"along a": 15.3, "along c": 18.0, "mean": 16.1}, "mean_free_path_nm": 6.46, "Hall_mobility_cm2_V_s": 9.1, "cell_lengths_A": [4.176, 4.176, 5.74]}}, "the_resistivity's_lab_check": "This method missed its lab check. At room temperature the main method differed from the measured phonon-limited resistivities of 10 compounds by a factor of 1.6 on average (7 too low). Studies of one compound can differ by 70%. It differed from 16 less certain values, most of which include defects' resistance, by a factor of 1.9 on average (15 too low)."}, "Hall_coefficient_at_295_K_for_assumed_scattering_1e-10_m3_C": {"r²SCAN": {"equal_mean_free_paths": {"field along a": -0.416, "field along c": -2.03, "mean": -0.953}, "equal_relaxation_times": {"field along a": 0.05, "field along c": -1.13, "mean": -0.344}}, "PBEsol": {"equal_mean_free_paths": {"field along a": -0.607, "field along c": -1.87, "mean": -1.03}, "equal_relaxation_times": {"field along a": -0.208, "field along c": -1.16, "mean": -0.526}}, "LAK": {"equal_mean_free_paths": {"field along a": -0.197, "field along c": -2.11, "mean": -0.836}, "equal_relaxation_times": {"field along a": 0.423, "field along c": -1.14, "mean": -0.1}}, "HSE06": {"equal_mean_free_paths": {"field along a": -0.404, "field along c": -2.06, "mean": -0.954}, "equal_relaxation_times": {"field along a": 0.189, "field along c": -1.04, "mean": -0.222}}, "r²SCAN with spin–orbit coupling": {"equal_mean_free_paths": {"field along a": -0.249, "field along c": -2.17, "mean": -0.891}, "equal_relaxation_times": {"field along a": 0.17, "field along c": -1.59, "mean": -0.417}}}, "its_mean_for_equal_paths": {"sign": "All 5 methods with a value have it negative, though they share that assumption.", "range_across_methods_1e-10_m3_C": 0.194, "as_percent_of_their_mean_size": 21.0}, "from_that_mean": {"r²SCAN": {"sign": "as of electrons", "Hall_density_1e22_per_cm3": 6.55, "Hall_density_per_atom": 1.35, "Hall_mobility_for_each_nm_of_path_cm2_V_s": 0.927}, "PBEsol": {"sign": "as of electrons", "Hall_density_1e22_per_cm3": 6.07, "Hall_density_per_atom": 1.25, "Hall_mobility_for_each_nm_of_path_cm2_V_s": 1.01}, "LAK": {"sign": "as of electrons", "Hall_density_1e22_per_cm3": 7.46, "Hall_density_per_atom": 1.54, "Hall_mobility_for_each_nm_of_path_cm2_V_s": 0.799}, "HSE06": {"sign": "as of electrons", "Hall_density_1e22_per_cm3": 6.54, "Hall_density_per_atom": 1.35, "Hall_mobility_for_each_nm_of_path_cm2_V_s": 0.928}, "r²SCAN with spin–orbit coupling": {"sign": "as of electrons", "Hall_density_1e22_per_cm3": 7.01, "Hall_density_per_atom": 1.45, "Hall_mobility_for_each_nm_of_path_cm2_V_s": 0.844}}, "by_band_in_r²SCAN_for_equal_paths": {"about": "The bands near the Fermi level, upwards in energy, but for those with next to no part. Two that a screw axis sticks together on a face of the zone count as one.", "bands": [{"percent_of_the_conductivity": 15.1, "part_of_the_mean_Hall_coefficient_1e-10_m3_C": 0.78}, {"percent_of_the_conductivity": 84.9, "part_of_the_mean_Hall_coefficient_1e-10_m3_C": -1.73}]}, "magnetoresistance": {"about": "The rise of the resistivity in a field, in % and to no finer than 0.001, for equal paths. It depends only on the field times the path. A mean is over fields and currents along x, y and z. These values have no lab check.", "transverse_mean": {"r²SCAN": {"100 T nm": 1.1, "1000 T nm": 31.0}, "PBEsol": {"100 T nm": 1.0, "1000 T nm": 30.0}, "LAK": {"100 T nm": 1.1, "1000 T nm": 30.0}, "HSE06": {"100 T nm": 1.2, "1000 T nm": 30.0}, "r²SCAN with spin–orbit coupling": {"100 T nm": 1.3, "1000 T nm": 38.0}}, "longitudinal_mean": {"r²SCAN": {"100 T nm": 0.65, "1000 T nm": 14.0}, "PBEsol": {"100 T nm": 0.52, "1000 T nm": 13.0}, "LAK": {"100 T nm": 0.67, "1000 T nm": 13.0}, "HSE06": {"100 T nm": 0.69, "1000 T nm": 14.0}, "r²SCAN with spin–orbit coupling": {"100 T nm": 0.56, "1000 T nm": 12.0}}, "in_r²SCAN_at_100_T_nm": {"field along x": {"current along x": 0.63, "current along y": 1.1, "current along z": 1.2}, "field along y": {"current along x": 1.1, "current along y": 0.64, "current along z": 1.2}, "field along z": {"current along x": 1.1, "current along y": 1.1, "current along z": 0.68}}}, "Fermi_surface": {"r²SCAN": {"rho_lambda_1e-16_ohm_m2": {"along a": 10.3, "along c": 10.3, "mean": 10.3}, "mean_speed_1e5_m_s": 9.82, "ballistic_conductance_1e15_S_m2": {"(0001)": 0.776, "(10-10)": 0.723, "(11-20)": 0.747, "(10-11)": 0.73}}, "PBEsol": {"rho_lambda_1e-16_ohm_m2": {"along a": 10.0, "along c": 10.5, "mean": 10.2}, "mean_speed_1e5_m_s": 9.36, "ballistic_conductance_1e15_S_m2": {"(0001)": 0.766, "(10-10)": 0.737, "(11-20)": 0.761, "(10-11)": 0.737}}, "LAK": {"rho_lambda_1e-16_ohm_m2": {"along a": 10.6, "along c": 10.2, "mean": 10.5}, "mean_speed_1e5_m_s": 10.0, "ballistic_conductance_1e15_S_m2": {"(0001)": 0.773, "(10-10)": 0.706, "(11-20)": 0.729, "(10-11)": 0.716}}, "HSE06": {"rho_lambda_1e-16_ohm_m2": {"along a": 10.2, "along c": 10.4, "mean": 10.3}, "mean_speed_1e5_m_s": 11.3, "ballistic_conductance_1e15_S_m2": {"(0001)": 0.77, "(10-10)": 0.724, "(11-20)": 0.751, "(10-11)": 0.731}}, "r²SCAN with spin–orbit coupling": {"rho_lambda_1e-16_ohm_m2": {"along a": 10.5, "along c": 10.6, "mean": 10.6}, "mean_speed_1e5_m_s": 9.44, "ballistic_conductance_1e15_S_m2": {"(0001)": 0.752, "(10-10)": 0.705, "(11-20)": 0.729, "(10-11)": 0.711}}}, "at_0_K": {"Hall_coefficient_1e-10_m3_C": {"r²SCAN": {"equal_mean_free_paths": {"field along a": -0.402, "field along c": -1.98, "mean": -0.927}, "equal_relaxation_times": {"field along a": -0.037, "field along c": -1.12, "mean": -0.398}}}, "largest_change_of_a_component_with_finer_meshes_and_sheets_in_r²SCAN": {"equal_mean_free_paths": {"1e-10_m3_C": 0.002, "percent_of_the_largest_component": 0.1}, "equal_relaxation_times": {"1e-10_m3_C": 0.002, "percent_of_the_largest_component": 0.1}}}, "copper_calculated_likewise": {"Hall_coefficient_at_295_K_1e-10_m3_C": {"with_the_phonons'_scattering": {"r²SCAN": -0.399, "PBEsol": -0.389, "RPBE": -0.477}, "equal_mean_free_paths": {"r²SCAN": -0.357, "PBEsol": -0.358, "LAK": -0.35, "HSE06": -0.375}, "equal_relaxation_times": {"r²SCAN": -0.452, "PBEsol": -0.453, "LAK": -0.444, "HSE06": -0.472}}, "transverse_magnetoresistance_at_100_T_nm_percent": {"r²SCAN": 0.027, "PBEsol": 0.027, "LAK": 0.027, "HSE06": 0.028}}, "structure_in_r²SCAN": {"conventional_cell": {"lengths_A": [4.1085, 4.1085, 5.6431], "angles_deg": [90.0, 90.0, 120.0]}, "primitive_vectors_A": [[4.1085, 0.0, 0.0], [-2.0543, 3.5581, 0.0], [0.0, 0.0, 5.6431]], "fractional_sites": [["Pd", 0.0, 0.0, 0.0], ["Pd", 0.0, 0.0, 0.5], ["Sb", 0.3333, 0.6667, 0.25], ["Sb", 0.6667, 0.3333, 0.75]]}, "notes_on_the_results": {"doubts": ["In HSE06 the program warned of a possible lower state, with a gap or unpaired spins, though true metals can get that warning too. None was searched for."]}, "run_times": ["r²SCAN relaxation of the crystal, with a search for lower electronic states, in our DFT code (4 atoms): 32 s on 32 vCPUs (AMD EPYC).", "r²SCAN Fermi sheets at 295 K, with their orbits in a magnetic field, in our DFT code (4 atoms): 450 s on 16 vCPUs (AMD EPYC 9755).", "r²SCAN Fermi sheets at 0 K, with their orbits in a magnetic field, in our DFT code, 2 runs (4 atoms): 17 to 33 s each on 16 vCPUs (AMD EPYC).", "PBEsol Fermi sheets at 295 K, with their orbits in a magnetic field, in our DFT code (4 atoms): 274 s on 16 vCPUs (AMD EPYC 9755).", "LAK Fermi sheets at 295 K, with their orbits in a magnetic field, in our DFT code (4 atoms): 104 s on 16 vCPUs (Intel Xeon).", "HSE06 Fermi sheets at 295 K, with their orbits in a magnetic field, in our DFT code (4 atoms): 166 s on 16 vCPUs (Intel Xeon).", "r²SCAN with spin–orbit coupling Fermi sheets at 295 K, with their orbits in a magnetic field, in our DFT code, in which at least one calculation stopped for want of memory: 51 s on 16 vCPUs (AMD EPYC 9755).", "r²SCAN with spin–orbit coupling Fermi sheets at 295 K, with their orbits in a magnetic field, in our DFT code (4 atoms): 79 s on 16 vCPUs (Intel Xeon).", "r²SCAN phonons and their Hall coefficient, in our DFT code (4 atoms): 341 s on 32 vCPUs (AMD EPYC).", "PBEsol relaxation of the crystal, with a search for lower electronic states, in our DFT code (4 atoms): 31 s on 32 vCPUs (Intel Xeon).", "PBEsol phonons and their Hall coefficient, in our DFT code (4 atoms): 1,162 s on 32 vCPUs (Intel Xeon).", "RPBE relaxation of the crystal, with a search for lower electronic states, in our DFT code (4 atoms): 21 s on 32 vCPUs (AMD EPYC).", "RPBE phonons and their Hall coefficient, in our DFT code (4 atoms): 681 s on 32 vCPUs (Intel Xeon).", "r²SCAN with spin–orbit coupling Fermi sheets at 295 K, for the sum over their triangles, in our DFT code (4 atoms): 25 s on 16 vCPUs (AMD EPYC)."]}